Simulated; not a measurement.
{"formula": "C8H12CdN8O4", "space_group": "P2_1/c", "property": "relaxed structure and formation energy", "method": {"name": "r²SCAN+rVV10", "program": "dft", "known_error": "On molecular and organic crystals with hydrogen in our tests, none with a Hubbard U, it put 14 formation energies 0.1 eV per atom below their measured enthalpies, and made volumes 5% too small, on average. Its competing phases and elements may have used any of our builds. Put on one zero, their energies agreed within 0.13 meV per atom in nine of ten, but about one magnetic run in fifty ended in another state."}, "notes": ["The hull is built from a list of measured and predicted phases of these elements, in the same method. Most of those were relaxed by a learned potential and then loosely by DFT, which in a few left the potential's cell as it was.", "The formation energy leaves out zero-point energy, which matters with so much hydrogen.", "An organic compound can lie far above the hull and still keep, since its bonds change only over high barriers.", "The groups are judged by their atoms' distances, and leave out bonds to metals.", "A label such as C1 counts that element's sites, in the structure's order.", "The formation energy is relative to hcp Cd, graphite, O₂ molecules, N₂ molecules and H₂ molecules.", "Our list of phases has no other structure of this formula, so none was compared.", "The gap in r²SCAN+rVV10 is typically 20 to 30% too narrow, by our tests."], "caution": "Some of these results are doubtful; see the notes after them.", "values": {"formation_energy_eV_per_atom": -0.3, "energy_above_hull_meV_per_atom": 205, "cohesive_energy_eV_per_atom": 4.57, "band_gap_eV": 3.33, "gap_is_direct": false, "least_direct_gap_eV": 3.7, "density_g_per_cm3": 2.1, "volume_Å3_per_atom": 9.52, "magnetic_order": "none", "covalent_groups_of_non_metals_per_formula_unit": {"C8H4N8": 1, "H2O": 4}, "dimensions_of_bonding": 1, "is_polar": false, "nearest_neighbours_Å": {"O–H": 0.97, "C–H": 1.08, "N–N": 1.31, "C–N": 1.34, "C–C": 1.38, "Cd–N": 2.31}, "neighbours": {"Cd": "2 N at 2.31 Å and 4 O (2 at 2.31 and 2 at 2.32 Å) [CdN₂O₄ octahedron, angles 80 to 100°]", "C1": "2 N at 1.34 Å and 1 C at 1.45 Å", "C2 and C4": "1 H at 1.08 Å and 2 C at 1.38 to 1.40 Å (C–C–C 120°)", "C3": "3 C (2 at 1.40 and 1 at 1.45 Å)", "O1 and O2": "2 H at 0.97 to 1.00 Å (108 to 111° apart) and 1 Cd at 2.31 to 2.32 Å", "N1": "2 N at 1.31 and 1.33 Å (108° apart)", "N2 and N4": "1 N at 1.33 Å and 1 C at 1.34 Å (N–N–C 105 to 106°)", "N3": "2 N at 1.31 and 1.33 Å (111° apart) and 1 Cd at 2.31 Å", "H1 and H4": "1 C at 1.08 Å", "H2": "1 O at 0.97 Å, facing 1 N at 2.31 Å (O–H···N 119°)", "H3 and H6": "1 O at 1.00 Å, facing 1 N at 1.73 Å (O–H···N 164 to 169°)", "H5": "1 O at 0.98 Å, facing 1 O at 1.79 Å (O–H···O 151°)"}, "lowest_mixture_of_other_formulas": [{"formula": "C3H6N6", "space_group": "P2_1/c", "share_of_atoms": 0.455, "formation_energy_eV_per_atom": -0.23}, {"formula": "NH4CH2O2N", "space_group": "Ibam", "share_of_atoms": 0.333, "formation_energy_eV_per_atom": -0.731, "structure_is_from": "the Materials Project"}, {"formula": "C", "share_of_atoms": 0.106}, {"formula": "CdCO3", "space_group": "R-3c", "share_of_atoms": 0.076, "formation_energy_eV_per_atom": -1.547, "structure_is_from": "the Materials Project"}, {"formula": "CdO", "space_group": "Fm-3m", "share_of_atoms": 0.03, "formation_energy_eV_per_atom": -1.313, "structure_is_from": "the Materials Project"}], "energy_above_that_mixture_meV_per_atom": 205}, "structure": {"cell": {"a": 4.751, "b": 10.986, "c": 12.325, "beta": 102.4}, "sites": [["Cd", "2a", 0, 0, 0], ["C", "4e", 0.2636, 0.0664, 0.6856], ["C", "4e", 0.2854, 0.0882, 0.4883], ["C", "4e", 0.3877, 0.0333, 0.5916], ["C", "4e", 0.3972, 0.0553, 0.3977], ["O", "4e", 0.2755, 0.6744, 0.5322], ["O", "4e", 0.3304, 0.14, 0.0929], ["N", "4e", 0.0323, 0.1637, 0.7886], ["N", "4e", 0.1229, 0.1709, 0.6941], ["N", "4e", 0.1166, 0.0587, 0.8355], ["N", "4e", 0.2626, 0.5047, 0.2736], ["H", "4e", 0.1135, 0.1548, 0.4787], ["H", "4e", 0.3069, 0.7057, 0.607], ["H", "4e", 0.2318, 0.2043, 0.1284], ["H", "4e", 0.312, 0.0973, 0.3177], ["H", "4e", 0.4496, 0.683, 0.5022], ["H", "4e", 0.4832, 0.1027, 0.1516]], "relaxed_in": "r²SCAN+rVV10", "before_relaxation": {"source": "a measured one from the Crystallography Open Database", "space_group": "P2_1/c", "cell": {"a": 5.319, "b": 11.152, "c": 12.165, "beta": 104.14}, "sites": [["Cd", "2a", 0, 0, 0], ["C", "4e", 0.258, 0.0629, 0.6798], ["C", "4e", 0.2969, 0.0801, 0.4803], ["C", "4e", 0.3831, 0.0306, 0.5882], ["C", "4e", 0.4111, 0.0505, 0.3939], ["O", "4e", 0.2575, 0.6693, 0.5307], ["O", "4e", 0.3231, 0.1312, 0.096], ["N", "4e", 0.0367, 0.1574, 0.7768], ["N", "4e", 0.1204, 0.1625, 0.6802], ["N", "4e", 0.1221, 0.0574, 0.8287], ["N", "4e", 0.2634, 0.5049, 0.2701], ["H", "4e", 0.1598, 0.1342, 0.4665], ["H", "4e", 0.243, 0.7038, 0.5914], ["H", "4e", 0.2565, 0.1859, 0.1304], ["H", "4e", 0.3503, 0.0849, 0.3227], ["H", "4e", 0.4151, 0.6488, 0.5376], ["H", "4e", 0.4374, 0.0921, 0.1456]]}}, "measured": ["Measured at an unlisted temperature: a = 5.319 Å, b = 11.152 Å, c = 12.165 Å and β = 104.14° (Acta Crystallographica E, 2013; COD 2237797). The relaxed volume is 10.2% smaller. In the measured cell, the relaxed fractional coordinates put every atom but H within 0.20 Å of its measured place, and every H within 0.64 Å. A measured place of H is often rough, above all where it was found with X-rays, which hardly see H and put it too near the atom that it is bonded to."], "notes_on_the_results": {"notes": ["DFT reaches this structure both by itself and after a learned potential has taken the relaxation's first steps. No distortion of lower symmetry was looked for, except any that an order of spins or orbitals brings, so the crystal may be unstable against one.", "Its volume ends 10% smaller and its cell's a ends 11% shorter than in the measured structure from which it began. The calculation leaves out thermal and zero-point expansion.", "The strongest bonds, judged by their lengths, form chains, and the shortest contact between those is N–H at 1.73 Å. Between atoms other than H it is O–O at 2.70 Å.", "No moments survive from a start with parallel spins.", "The band gap is indirect, from the zone-boundary point k = (0.5, 0.5, −0.5) to Γ. The least direct gap lies at the zone-boundary point k = (0.5, 0, 0). Here k is in the reciprocal axes of the conventional cell."]}, "run_times": {"relaxation_and_ground_state": ["The learned potential PET-MAD, first guess at the structure, which DFT may not use (66 atoms): 45 s on 4 vCPUs (AMD EPYC).", "r²SCAN+rVV10 single point, 2 runs (66 atoms, 16 k-points, spin-polarised): 16 to 19 s each on 16 vCPUs (AMD EPYC).", "r²SCAN+rVV10 relaxation, 5 runs (66 atoms): from 12 s (12 k-points, 2 steps) to 40 s (16 k-points, 13 steps) on 16 vCPUs (AMD EPYC), summing to 2.0 min.", "r²SCAN+rVV10 single point with band energies, 2 runs (66 atoms, 20 k-points): 21 s (bands at 43 k-points) and 36 s (bands at 69 k-points) on 16 vCPUs (AMD EPYC).", "Together these used 60 vCPU-minutes."]}}